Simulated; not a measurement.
{"formula": "Sr2PaNpS6", "space_group": "P2_1/c", "property": "orbital make-up of the electronic states", "method": {"name": "r²SCAN+rVV10, with Löwdin's projections of the states", "program": "our DFT code", "known_error": "In our tests on 61 crystals, our DFT code and VASP agreed within 0.05 eV on a centre and 1 point on a share nine times in ten, but another choice of orbitals often changes a share by 10 to 60% of itself, and typically moves a centre by 0.1 eV, or by 0.3 for an early metal's d and 0.7 for a metal's p."}, "notes": ["Our DFT code projects the states on free atoms' orbitals, made orthogonal by Löwdin's method, and our own script averages over energy, so counts and shares are approximate.", "A shell's centre is the mean energy of the middle 80% of its filled states, over all its element's atoms, and its marks are the means around their 10% and 90% points. Its count includes its share of the bonds, so a formally empty shell has one too.", "In reality the 5f states of Pa and Np are much changed by spin–orbit coupling and by correlation, which are left out, so their figures are only a rough guide.", "The shares of the highest filled and the lowest empty state are means over any states that are degenerate with them. Those within 0.3 eV can differ, since a flatter band nearby can outweigh that state.", "The rest of the states lies in shells that aren't named, such as most elements' outer s, or in no orbital, as between the atoms. Most metals' empty p shells aren't projected on, so their neighbours' counts and shares take in part of that weight.", "The empty d shell of Sr is projected on for the shares, and not for the counts.", "The d shells of Sr, Pa and Np are wide enough to take in part of the neighbours' states, so their weight in the filled states can be too high.", "The remaining notes are on the crystal's structure and ground state.", "Few compounds of Pa have been made, so a missing competing phase is likelier than usual.", "A partly filled 5f shell has several states in r²SCAN, and a calculation can end in one that is up to 0.1 eV per atom above the lowest, with another gap and another ranking of the magnetic orders.", "The ground state's moments on neptunium are the spins alone, without the orbital moments that spin–orbit coupling brings. The real moments on neptunium, and their order, may be quite different, or they may vanish.", "r²SCAN puts the filled 5f levels of neptunium too high and the empty ones too low, so the real gap may be much wider than r²SCAN's.", "The ground state's two gaps alone don't show whether spin–orbit coupling has inverted the bands.", "With spin–orbit coupling a gap in r²SCAN+rVV10 is usually too narrow, unless the bands are inverted, so it needn't be nearer the real one than the gap without.", "r²SCAN+rVV10 can choose the wrong magnetic order, or give one to a crystal that really has none."], "caution": "The crystal's structure or ground state is in some doubt; see the notes after the results.", "values": {"filled_shells": {"Pa 6d": {"electrons_per_atom": 2.8, "centre_eV": null, "lower_mark_eV": null, "upper_mark_eV": -2.9}, "Pa 5f": {"electrons_per_atom": 1.6, "centre_eV": -2.49, "lower_mark_eV": -3.3, "upper_mark_eV": -1.2}, "Np 6d": {"electrons_per_atom": 2.0, "centre_eV": null, "lower_mark_eV": null, "upper_mark_eV": -2.5}, "Np 5f": {"electrons_per_atom": 4.2, "centre_eV": -0.42, "lower_mark_eV": -2.2, "upper_mark_eV": -0.1}, "S 3p": {"electrons_per_atom": 4.7, "centre_eV": -3.0, "lower_mark_eV": -4.3, "upper_mark_eV": -2.0}}, "shares_within_0.3_eV_of_the_valence_band_top_percent": {"Np 5f": 86, "S 3p": 7, "Pa 5f": 4, "Sr 4d": 1, "Pa 6d": 1, "the rest": 1}, "shares_within_0.3_eV_of_the_conduction_band_bottom_percent": {"Pa 5f": 90, "Np 6d": 3, "S 3p": 2, "Sr 4d": 2, "Np 5f": 2, "the rest": 1}, "shares_of_the_highest_filled_state_percent": {"Np 5f": 80, "S 3p": 17, "Sr 4d": 2, "Pa 6d": 1, "the rest": 1}, "shares_of_the_lowest_empty_state_percent": {"Pa 5f": 92, "Np 6d": 5, "Sr 4d": 1, "S 3p": 1, "the rest": 1}, "other_spins_edge_below_the_valence_band_top_eV": 1.65, "other_spins_edge_above_the_conduction_band_bottom_eV": 0.09, "top_and_bottom_have_opposite_spins": false}, "structure": {"cell": {"a": 6.943, "b": 7.504, "c": 12.284, "beta": 124.12}, "sites": [["Sr", "4e", 0.2803, 0.0821, 0.7524], ["Pa", "2a", 0, 0, 0], ["Np", "2d", 0.5, 0, 0.5], ["S", "4e", 0.1209, 0.0449, 0.2437], ["S", "4e", 0.2467, 0.7006, 0.0673], ["S", "4e", 0.3679, 0.1859, 0.0599]], "relaxed_in": "r²SCAN+rVV10", "starting_structure": "a calculated one from the Alexandria database"}, "ground_state": {"method": "r²SCAN+rVV10", "program": "our DFT code", "energy_above_hull_meV_per_atom": 5, "magnetic_order": "ferromagnetic", "kind_of_order_is_decided_in_this_method": false}, "notes_on_the_results": {"notes": ["Part of Pa 6d lies far down, among the s bands, which pull its lower mark down to −12.8 eV, and can pull its centre too, which comes out at −5.38 eV, so neither is given as a value.", "Part of Np 6d lies far down, among the s bands, which pull its lower mark down to −12.7 eV, and can pull its centre too, which comes out at −4.97 eV, so neither is given as a value.", "Energies are from the valence-band top, and states are counted down to −12 eV, or −17 for Pa 6d, Np 6d and S 3p. A shell may have gaps between its marks, so its centre is a mean and needn't be a level. Weight in a distant band can pull a mark far out, and the centre too.", "The remaining notes are on the crystal's structure and ground state.", "The magnetic order is undecided, since the states that were compared may fill their orbitals differently."]}, "run_times": {"this_property": ["Our DFT code, r²SCAN+rVV10 single point with density of states, 2 runs (20 atoms, 60 k-points, 384-point k-mesh for the density of states, spin-polarised): 4.1 to 6.0 min each on 16 vCPUs (Intel Xeon).", "Of these, the runs added for the analysis of the shells (methods run: r²SCAN+rVV10) used 95 vCPU-minutes.", "Of these, the runs added for the analysis of the band edges (methods run: r²SCAN+rVV10) used 66 vCPU-minutes.", "A calculation may also rest on runs that weren't added for it."]}}